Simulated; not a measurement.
{"formula": "Ba2PuO6", "space_group": "C2/m", "property": "magnetic ground state among collinear orders", "method": {"name": "r²SCAN", "program": "dft", "known_error": "On compounds of Ce, Yb and the actinides in our tests, it told rightly whether a magnet has a net moment or is an antiferromagnet in 29 of 41, and gave moments to 30 of 43 that have no magnetic order."}, "notes": ["The moments are spins alone, and a site's is that within a sphere whose radius is about 0.4 of its atom's shortest bond.", "A label such as O1 counts that element's sites, in the structure's order.", "The values with spin–orbit coupling rest on a further run, with no atom moved and the spins started along c. All the others leave it out. A small change in an actinide's spin doesn't show that the coupling matters little.", "A partly filled 5f shell has several states in r²SCAN, and a calculation can end in one that is up to 0.1 eV per atom above the lowest, with another gap and another ranking of the magnetic orders. An order of the 5f electrons can distort a crystal far more here than it really does: in our tests it strained a cubic one by 3.5%.", "The moments on plutonium are the spins alone, without the orbital moment, which opposes the spin and is usually as large or larger. The real moments on plutonium, and their order, may be quite different, or they may vanish.", "r²SCAN puts the filled 5f levels of plutonium too high and the empty ones too low, so the real gap may be much wider than r²SCAN's, as it was by 1.5 to 2 eV in our tests of three dioxides.", "The ground state's two gaps alone don't show whether spin–orbit coupling has inverted the bands."], "caution": "Some of these results are doubtful; see the notes after them.", "values": {"magnetic_order": "ferromagnetic", "kind_of_order_is_decided_in_this_method": true, "net_moment_μB_per_formula_unit": 2.0, "magnetisation_T": 0.15, "site_moments_μB": {"Pu": 1.17, "O1": 0.06, "O2": 0.09}, "with_spin_orbit": {"sizes_of_spin_moments_μB": {"Pu": 1.12}, "net_spin_moment_μB_per_formula_unit": 1.76}, "without_it_on_the_same_k_points": {"sizes_of_spin_moments_μB": {"Pu": 1.17}, "net_spin_moment_μB_per_formula_unit": 2.0}}, "structure": {"cell": {"a": 10.709, "b": 5.725, "c": 6.308, "beta": 125.24}, "sites": [["Ba", "4i", 0.2346, 0, 0.7299], ["Pu", "2a", 0, 0, 0], ["O", "4i", 0.2176, 0, 0.1379], ["O", "8j", 0.0474, 0.2304, 0.2641]], "relaxed_in": "r²SCAN", "starting_structure": "a calculated one from the Alexandria database"}, "ground_state": {"method": "r²SCAN", "program": "dft", "energy_above_hull_meV_per_atom": 111}, "notes_on_the_results": {"notes": ["By their coarse meshes of k-points, the list's energies can be several meV off.", "The runs in the list of orders had another structure, spin state or filling of the orbitals than the ground state, so their energies don't measure the coupling of its spins.", "The crystal's relaxation began in space group P4/mnc with 18 atoms in the primitive cell, and didn't keep that symmetry.", "This is the lowest state found from 14 collinear starts. The list's distances and energies, per Pu, are from rougher runs with fewer k-points, on one structure from earlier in the search, far from the final one. With the two compared states relaxed and with the full k-points, the best other state lies 1.8 meV per Pu higher. The best other state turns over less often than the simplest orders do, as with two layers up and two down, or unevenly, as with one spin in four. Against parallel spins, the lowest of the simplest lies at +8.9 meV per Pu with the full k-points.", "Parallel spins gain 153 meV per Pu on leaving the crystal's symmetry, under which the electrons share a degenerate level's orbitals equally. That comes from filling some of those orbitals rather than others, together with the distortion, and mostly from the filling if the atoms hardly move.", "Spin–orbit coupling, which the search of orders leaves out, splits an f shell's levels by itself, so the real crystal may gain nothing by distorting."]}}